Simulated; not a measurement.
{"formula": "Na6BaI8", "space_group": "Fm-3m", "property": "electric field gradients and quadrupole couplings", "method": {"name": "r²SCAN+rVV10", "program": "dft", "known_error": "In our tests on 74 crystals, 83 quadrupole couplings of various elements lay typically 10% from the measured ones, and within 25% four times in five, though small ones can be far off."}, "notes": ["The gradients are for atoms at rest. Vzz is the tensor's principal value of largest size. A coupling is the size of eQVzz/h, for the isotope's tabulated quadrupole moment Q (Stone, IAEA, INDC(NDS)-0833, 2021). A site's number counts its element's sites in the structure's order.", "Spin–orbit coupling is left out, which can move the gradients at and beside I. In our tests it moved some heavy elements' by next to nothing, and Bi's in Bi₂Se₃ by over half.", "The remaining notes are on the crystal's structure and ground state.", "The gap of a halide in r²SCAN+rVV10 is typically 25 to 35% too narrow, by our tests.", "With spin–orbit coupling a gap in r²SCAN+rVV10 is usually too narrow, so it needn't be nearer the real one than the gap without."], "values": {"sites": {"Na": {"Vzz_1e21_V_per_m2": -0.105, "asymmetry": 0.79, "isotope": "23Na", "quadrupole_coupling_size_MHz": 0.265, "highest_NQR_line_MHz": 0.146}, "Ba": {"Vzz_1e21_V_per_m2": 0.0}, "I1": {"Vzz_1e21_V_per_m2": 0.0}, "I2": {"Vzz_1e21_V_per_m2": -7.59, "asymmetry": 0.0, "Vzz_axis": "along ⟨100⟩ (towards a neighbouring Ba)", "isotope": "127I", "quadrupole_coupling_size_MHz": 126, "highest_NQR_line_MHz": 37.9}}}, "structure": {"cell": {"a": 12.936}, "sites": [["Na", "24d", 0, 0.25, 0.25], ["Ba", "4a", 0, 0, 0], ["I", "8c", 0.25, 0.25, 0.25], ["I", "24e", 0.2614, 0, 0]], "relaxed_in": "r²SCAN+rVV10", "starting_structure": "a calculated one from the Alexandria database"}, "ground_state": {"method": "r²SCAN+rVV10", "program": "dft", "energy_above_hull_meV_per_atom": 37, "magnetic_order": "none"}, "notes_on_the_results": {"notes": ["By Löwdin's projections, I2's p orbital along the axis of Vzz holds 1.85 electrons, and the two across it 1.87 each on average. These counts move charge from anions to cations, so they compare only between sites with like neighbours, and to about 0.03 electron. In our tests an imbalance of under 0.2 electron followed the gradient poorly."]}, "run_times": {"this_property": ["r²SCAN+rVV10 single point with electric field gradients (15 atoms, 4×4×4 k-mesh): 26 s on 4 vCPUs (Intel Xeon).", "r²SCAN+rVV10 single point (15 atoms, 4×4×4 k-mesh): 68 s on 4 vCPUs (Intel Xeon).", "Together these used 6.3 vCPU-minutes."]}}